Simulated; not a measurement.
{"formula": "Ca6N3I2Br", "space_group": "P-3m1", "property": "electric field gradients and quadrupole couplings", "method": {"name": "r²SCAN", "program": "dft", "known_error": "In our tests on 74 crystals, 83 quadrupole couplings of various elements lay typically 10% from the measured ones, and within 25% four times in five, though small ones can be far off."}, "notes": ["The gradients are for atoms at rest. Vzz is the tensor's principal value of largest size. A coupling is the size of eQVzz/h, for the isotope's tabulated quadrupole moment Q (Stone, IAEA, INDC(NDS)-0833, 2021). A site's number counts its element's sites in the structure's order.", "Spin–orbit coupling is left out, which can move the gradients at and beside I. In our tests it moved some heavy elements' by next to nothing, and Bi's in Bi₂Se₃ by over half.", "The remaining notes are on the crystal's structure and ground state.", "The gap in r²SCAN is typically 20 to 30% too narrow, by our tests.", "With spin–orbit coupling a gap in r²SCAN is usually too narrow, so it needn't be nearer the real one than the gap without."], "values": {"sites": {"Ca1": {"Vzz_1e21_V_per_m2": 2.07, "asymmetry": 0.0, "isotope": "43Ca", "quadrupole_coupling_size_MHz": 2.05, "highest_NQR_line_MHz": 0.438}, "Ca2": {"Vzz_1e21_V_per_m2": 2.07, "asymmetry": 0.0, "isotope": "43Ca", "quadrupole_coupling_size_MHz": 2.05, "highest_NQR_line_MHz": 0.439}, "Ca3": {"Vzz_1e21_V_per_m2": 2.15, "asymmetry": 0.0, "isotope": "43Ca", "quadrupole_coupling_size_MHz": 2.12, "highest_NQR_line_MHz": 0.454}, "N1": {"Vzz_1e21_V_per_m2": 0.9, "asymmetry": 0.0, "isotope": "14N", "quadrupole_coupling_size_MHz": 0.445, "highest_NQR_line_MHz": 0.333}, "N2": {"Vzz_1e21_V_per_m2": 0.82, "asymmetry": 0.0, "isotope": "14N", "quadrupole_coupling_size_MHz": 0.405, "highest_NQR_line_MHz": 0.304}, "I": {"Vzz_1e21_V_per_m2": 24.9, "asymmetry": 0.0, "isotope": "127I", "quadrupole_coupling_size_MHz": 414, "highest_NQR_line_MHz": 124}, "Br": {"Vzz_1e21_V_per_m2": 8.17, "asymmetry": 0.0, "Vzz_axis": "along c", "isotope": "79Br", "quadrupole_coupling_size_MHz": 61.0, "highest_NQR_line_MHz": 30.5}}}, "structure": {"cell": {"a": 3.772, "c": 21.379}, "sites": [["Ca", "2c", 0, 0, 0.285], ["Ca", "2d", "1/3", "2/3", 0.056], ["Ca", "2d", "1/3", "2/3", 0.6029], ["N", "1a", 0, 0, 0], ["N", "2d", "1/3", "2/3", 0.3411], ["I", "2d", "1/3", "2/3", 0.8295], ["Br", "1b", 0, 0, 0.5]], "relaxed_in": "r²SCAN", "starting_structure": "a calculated one, made by putting other elements into a structure from the Materials Project or the Crystallography Open Database and relaxing it with the learned potential PET-OMat"}, "ground_state": {"method": "r²SCAN", "program": "dft", "energy_above_hull_meV_per_atom": 4, "magnetic_order": "none"}, "notes_on_the_results": {"notes": ["By Löwdin's projections, Br's p orbital along the axis of Vzz holds 1.78 electrons, and the two across it 1.85 each on average. These counts move charge from anions to cations, so they compare only between sites with like neighbours, and to about 0.03 electron. In our tests an imbalance of under 0.2 electron followed the gradient poorly."]}, "run_times": {"this_property": ["r²SCAN single point with electric field gradients (12 atoms, 200 k-points): 17 s on 4 vCPUs (Intel Xeon).", "r²SCAN single point (12 atoms, 200 k-points): 20 s on 4 vCPUs (Intel Xeon).", "Together these used 2.5 vCPU-minutes."]}}